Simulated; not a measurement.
{"formula": "C15H16N4O2", "space_group": "Cc", "property": "Bader charges", "method": {"name": "r²SCAN+rVV10, with Bader's analysis of the density", "program": "our DFT code", "known_error": "In our tests on over 100 crystals, our DFT code's and VASP's mean charges of an element differed by 0.01 e in the median, and by about 0.3 e at most, in perchlorates, where our DFT code's match a calculation with all the electrons."}, "notes": ["Sites are numbered by element in the order of the structure's list, and are given only where an element's atoms differ by 0.05 e or more.", "A Bader charge is not an oxidation state: in a salt it's usually smaller, and in an alloy it also counts how the atoms share the space.", "Our own script averages the atoms' charges, and gives any maximum of the density on a bond between two like atoms of a non-metal or metalloid to those atoms.", "The remaining notes are on the crystal's structure and ground state.", "In a crystal of molecules, the gap in r²SCAN+rVV10 was typically 35 to 45% narrower than by G₀W₀ in our tests."], "values": {"mean_charges_e": {"C": 0.39, "H": 0.12, "O": -1.26, "N": -1.31}, "charges_of_unlike_sites_e": {"C1": -0.04, "C2": -0.03, "C3": -0.05, "C4": 0.53, "C5": -0.04, "C6": -0.02, "C7": 0.56, "C8": 1.55, "C9": 0.39, "C10": 0.02, "C11": 0.56, "C12": 0.38, "C13": -0.04, "C14": 0.53, "C15": 1.53, "H1": 0.12, "H2": 0.11, "H3": 0.07, "H4": 0.11, "H5": 0.09, "H6": 0.08, "H7": 0.51, "H8": 0.05, "H9": 0.04, "H10": 0.06, "H11": 0.5, "H12": 0.02, "H13": 0.05, "H14": 0.01, "H15": 0.06, "H16": 0.04}, "mean_basin_volumes_Å3": {"C": 9.6, "H": 6.0, "O": 16.7, "N": 14.5}}, "structure": {"cell": {"a": 16.092, "b": 9.723, "c": 9.62, "beta": 110.99}, "sites": [["C", "4a", 0, 0.0317, 0], ["C", "4a", 0.0183, 0.0978, 0.8863], ["C", "4a", 0.1087, 0.4284, 0.307], ["C", "4a", 0.1109, 0.3008, 0.3737], ["C", "4a", 0.1418, 0.4397, 0.1924], ["C", "4a", 0.1752, 0.323, 0.1479], ["C", "4a", 0.1762, 0.2006, 0.2233], ["C", "4a", 0.2174, 0.0747, 0.1851], ["C", "4a", 0.2731, 0.1568, 0.7675], ["C", "4a", 0.3742, 0.1409, 0.8157], ["C", "4a", 0.3729, 0.3219, 0.447], ["C", "4a", 0.4174, 0.0742, 0.9684], ["C", "4a", 0.4261, 0.4266, 0.5316], ["C", "4a", 0.4609, 0.299, 0.3075], ["C", "4a", 0.4793, 0.2282, 0.1827], ["H", "4a", 0.0425, 0.0505, 0.5629], ["H", "4a", 0.0753, 0.0701, 0.8578], ["H", "4a", 0.0818, 0.5176, 0.3438], ["H", "4a", 0.0855, 0.7128, 0.9635], ["H", "4a", 0.1414, 0.4612, 0.6406], ["H", "4a", 0.2018, 0.6752, 0.5592], ["H", "4a", 0.2137, 0.0144, 0.8721], ["H", "4a", 0.2456, 0.8078, 0.1521], ["H", "4a", 0.2558, 0.7679, 0.3368], ["H", "4a", 0.3147, 0.7134, 0.969], ["H", "4a", 0.3541, 0.1486, 0.1133], ["H", "4a", 0.3895, 0.0771, 0.7344], ["H", "4a", 0.386, 0.0253, 0.4691], ["H", "4a", 0.4037, 0.2424, 0.8151], ["H", "4a", 0.4096, 0.4738, 0.6205], ["H", "4a", 0.4877, 0.0554, 0.9902], ["O", "4a", 0.0528, 0.2607, 0.6697], ["O", "4a", 0.2392, 0.072, 0.0736], ["N", "4a", 0.145, 0.1889, 0.3341], ["N", "4a", 0.229, 0.0297, 0.7794], ["N", "4a", 0.3889, 0.2594, 0.3359], ["N", "4a", 0.4111, 0.1555, 0.0904]], "relaxed_in": "r²SCAN+rVV10", "starting_structure": "a measured one from the Crystallography Open Database"}, "ground_state": {"method": "r²SCAN+rVV10", "program": "our DFT code", "energy_above_hull_meV_per_atom": 177, "magnetic_order": "none"}, "notes_on_the_results": {"notes": ["The basins leave out 5% of the cell, where the density is under 0.001 electrons per bohr³.", "The remaining notes are on the crystal's structure and ground state.", "Its volume ends 8% smaller than in the measured structure from which it began. The calculation leaves out thermal and zero-point expansion."]}, "run_times": {"this_property": ["Our DFT code, r²SCAN+rVV10 single point with Bader charges (74 atoms, 60 k-points): 30 s on 16 vCPUs (AMD EPYC)."]}}